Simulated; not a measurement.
{"material": "amorphous Ge₃₆Si₁₄Se₅₀", "nominal_atomic_percent": {"Ge": 36.0, "Se": 50.0, "Si": 14.0}, "how_its_cells_were_made": "A learned potential (a NEP) cooled 6 melts of about 100 atoms (starting temperature 1200 K) at 0.7 K/ps, under 0.3 GPa, and another, PET-MAD, annealed them. VASP, in r²SCAN+rVV10 without spin, then relaxed each glass's atoms and volume at 0 K. The melts were cooled under a load, which was chosen to bring six trial glasses near their measured densities. So fast a quench leaves more disorder than a real glass has, and the composition may really crystallise or unmix.", "cells": 6, "density": {"method": "The volume that VASP's r²SCAN+rVV10 gave after the learned potential's quench.", "known_error": "It was about 4% under the measured density in 32 chalcogenide glasses and films.", "g_per_cm3": 4.29}, "thermal_conductivity": {"method": "Calculated by the harmonic theory of Allen and Feldman, in r²SCAN+rVV10 without spin, by our plane-wave PAW DFT code. That relaxed each cell's atoms again at its volume, to 0.003 eV/Å, and found its force constants by perturbation theory, at 300 eV and Γ. They were interpolated to 4×4×4 wavevectors, with the long-ranged forces of the Born charges. Those forces are left out in cell 2, and the levels there are smeared by 0.05 eV. A mode's diffusivity sums its couplings to the others by the heat flux, and we gave that sum's delta function a Gaussian's standard deviation of 0.46 to 0.48 meV, which is four spacings of the lower half of the modes. The modes have Bose–Einstein statistics, and the structure is frozen at every temperature. Anharmonicity, the long free paths of sound waves, any electrons' heat and a film's interfaces are left out.", "known_error": "It usually reads low, and it failed its check on changes. For about 35 chalcogenide glasses and films at room temperature, it gave a median of about 0.75 of the measured value, and 0.6 to 1.15 for eight in ten. Most bulk selenides read about 0.7, as did Ge₂Sb₂Te₅, the best-measured film, while one laboratory's films and two Te-rich glasses mostly read high. It followed the changes among bulk Ge–Ga–Se glasses, but among like tellurides it did worse than assuming none. Other temperatures are unchecked, and many such glasses soften or crystallise below 600 K.", "numerical_tests": "In tests on about ten chalcogenide cells, another k-point moved the value at 300 K by up to 4%, and the recommended 500 eV by about 1% at most. Leaving out the Born charges' forces lowered it by 2 to 6%. VASP's force constants, with our own sum, gave 7% more in one cell. Twice the atoms moved GeSe₂'s by −1 ± 3%.", "at_300_k_w_per_m_k": 0.187, "its_standard_error_over_the_cells": 0.003, "by_cell_at_300_k_w_per_m_k": {"1": 0.19, "2": 0.174, "3": 0.189, "4": 0.18, "5": 0.195, "6": 0.191}, "thermal_diffusivity_at_300_k_mm2_per_s": 0.131, "by_temperature_w_per_m_k": {"100 K": 0.164, "150 K": 0.177, "200 K": 0.182, "250 K": 0.185, "300 K": 0.187, "400 K": 0.188, "500 K": 0.189, "600 K": 0.189}, "notes_on_the_results": {"cautions": ["Cell 2: Its response to a field was very uneven, or off by over 10% by the program's estimate, so it was run again without the field."]}}, "minimum_thermal_conductivity": {"method": "Cahill and Pohl's formula, for comparison, with the speeds of sound from Voigt's averages of VASP's r²SCAN+rVV10 elastic constants. For those a learned potential proposed how the ions follow a strain.", "known_error": "It reads high. For about 35 chalcogenides, the value at 300 K was a median 1.3 times the measured one, and 1.1 to 2.1 for eight in ten. Such cells' Young's moduli average about 14% under the measured ones, so the speeds are probably a little low.", "longitudinal_and_transverse_speeds_km_per_s": [2.87, 1.61], "at_300_k_w_per_m_k": 0.37, "at_high_temperature_w_per_m_k": 0.38}, "thermodynamics": {"method": "Our harmonic sums over the same r²SCAN+rVV10 modes of our DFT code, at constant volume.", "known_error": "They weren't checked against measurements. They leave out anharmonicity, expansion, the glass transition and the configurational entropy.", "heat_capacity_j_per_g_k": {"100 K": 0.228, "150 K": 0.279, "200 K": 0.306, "250 K": 0.322, "300 K": 0.332, "400 K": 0.343, "500 K": 0.348, "600 K": 0.351}, "vibrational_entropy_at_300_k_j_per_k_and_mole_of_atoms": 37.1, "zero_point_energy_mev_per_atom": 32.1}, "vibrations": {"method": "Our sums over the same harmonic r²SCAN+rVV10 modes and Allen–Feldman diffusivities of our DFT code, with the cells pooled. A participation ratio is 1 where all atoms share a mode's energy equally.", "known_error": "They weren't checked against measurements. In four cells of various glasses, VASP's wavenumbers agreed within about 5 cm⁻¹ (root mean square). So small a cell describes the lowest band poorly, and overstates a localised mode's participation ratio.", "columns": ["per cent of the modes", "their mean diffusivity in mm²/s", "per cent of the conductivity at 300 K", "their mean participation ratio at Γ", "per cent of the infrared intensity at Γ, by the Born charges of cells 1, 3, 4, 5 and 6"], "by_wavenumber_per_cm": {"0 to 50": [10.8, 0.378, 33.4, 0.4, 1.8], "50 to 100": [24.4, 0.203, 40.4, 0.44, 6.7], "100 to 150": [17.0, 0.106, 14.5, 0.37, 8.5], "150 to 200": [12.9, 0.061, 6.1, 0.23, 14.8], "200 to 250": [14.0, 0.036, 3.8, 0.18, 12.7], "250 to 300": [7.0, 0.014, 0.7, 0.08, 7.8], "300 to 350": [1.5, 0.004, 0.0, 0.04, 4.1], "350 to 400": [4.1, 0.015, 0.4, 0.04, 17.0], "400 to 450": [5.8, 0.019, 0.6, 0.05, 19.9], "450 to 500": [2.3, 0.007, 0.1, 0.03, 6.4], "500 to 550": [0.3, 0.0, 0.0, 0.02, 0.3]}}, "dielectric_response": {"method": "Perturbation theory in r²SCAN+rVV10 by our DFT code, on one shifted k-point, with the ions' part from the harmonic modes at Γ. One soft mode can dominate that part in a cell, so these are medians over cells 1, 3, 4, 5 and 6.", "known_error": "These weren't checked against measurements, and defect levels in a quenched cell's gap can inflate them. In 99 chalcogenide cells the electronic constant was a median 6% above that of a method in VASP, and the static one 9%. In cells 1, 3, 4, 5 and 6, the program warned that the k-points may be too few for this response.", "electronic_dielectric_constant": 10.3, "static_dielectric_constant": 16.4, "mean_born_charges_e": {"Ge": 1.48, "Se": -1.71, "Si": 2.2}}, "run_times": ["r²SCAN+rVV10 relaxation, perturbation theory with a field and Allen–Feldman sums in our DFT code, 6 runs (100 atoms): 845 to 966 s each on 16 vCPUs (AMD EPYC).", "r²SCAN+rVV10 relaxation, perturbation theory and Allen–Feldman sums in our DFT code (100 atoms): 681 s on 16 vCPUs (AMD EPYC)."]}